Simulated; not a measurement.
{"formula": "Ce3Au3Sb4", "space_group": "I-43d", "property": "band gap", "method": {"name": "HSE06, without phonons or spin–orbit coupling", "program": "dft", "known_error": "We have no test on such magnets, and in our tests on 44 magnetic insulators of 3d metals HSE06 missed the measured gap by 0.7 eV on average."}, "notes": ["The least direct gap is taken within one spin.", "HSE06's band edges were sought on its k-mesh, at points where the ground state's bands lie at or near their edges, and where its own levels pointed to a narrower gap. So a place that symmetry doesn't fix is usually taken from those bands, and is only rough.", "Spin–orbit coupling, which is left out, splits a partly filled f shell, and may change this gap markedly.", "Coordinates of k are in the reciprocal axes of the conventional cell.", "The remaining notes are on the crystal's structure and ground state.", "r²SCAN leaves the 4f electron of trivalent Ce at the Fermi level, which can make an insulator a metal. A partly filled 4f shell has several states in r²SCAN, and a calculation can end in one that is up to 0.1 eV per atom above the lowest.", "r²SCAN+rVV10 can choose the wrong magnetic order, or give one to a crystal that really has none."], "caution": "The crystal's structure or ground state is in some doubt; see the notes after the results.", "structure": {"cell": {"a": 10.081}, "sites": [["Ce", "12a", 0.375, 0, 0.25], ["Au", "12b", 0.875, 0, 0.25], ["Sb", "16c", 0.0854, 0.0854, 0.0854]], "relaxed_in": "r²SCAN+rVV10", "starting_structure": "a calculated one from the Open Quantum Materials Database"}, "values": {"band_gap_eV": 0.91, "gap_type": "between opposite spins", "valence_top_at": "near k = (0.28, 0.28, 0)", "conduction_bottom_at": "Γ", "least_direct_gap_eV": 1.01, "least_direct_gap_at": "Γ", "band_gap_with_spin_orbit_eV": null}, "measured": ["Measured: band gap 0.07 eV (polycrystal, optical reflectivity)."], "ground_state": {"method": "r²SCAN+rVV10", "program": "dft", "energy_above_hull_meV_per_atom": 0, "band_gap_eV": 0.39, "band_gap_with_spin_orbit_eV": 0.35, "magnetic_order": "ferrimagnetic", "kind_of_order_is_decided_in_this_method": false}, "notes_on_the_results": {"notes": ["The valence top is in the minority spin, and the conduction bottom in the other.", "At their nearest, the two edges' k-points lie 0.24 Å⁻¹ apart.", "HSE06 with spin–orbit coupling isn't set up here for magnets. The change that the coupling makes in r²SCAN+rVV10 would leave a gap of 0.87 eV, but what it does to this partly filled shell there needn't hold in HSE06.", "The remaining notes are on the crystal's structure and ground state.", "The magnetic order is undecided, since the states that were compared may fill their orbitals differently.", "The ground state's band edges weren't searched for again with spin–orbit coupling, so its gap with that may be too wide."]}, "run_times": {"this_property": ["HSE06 single point with band energies, with its SCF unconverged, 2 runs (20 atoms, 16 k-points, bands at 8 k-points, spin-polarised): 5.0 to 6.4 min each on 16 vCPUs (AMD EPYC).", "PBEsol+U single point, 2 runs (20 atoms, 4 k-points, spin-polarised): 53 s to 7.5 min each on 4 vCPUs (AMD EPYC).", "PBEsol+U search for the lowest filling of the orbitals (20 atoms, 4 k-points, spin-polarised, light settings): 2.1 min on 4 vCPUs (AMD EPYC).", "HSE06 single point with band energies (20 atoms, 16 k-points, bands at 8 k-points, spin-polarised): 53 min on 32 vCPUs (AMD EPYC).", "Together these used 32 vCPU-hours."]}}